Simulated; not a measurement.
{"formula": "Y2MoCrC3", "space_group": "Cm", "property": "magnetic ordering temperature, exchange couplings and magnons", "method": {"name": "r²SCAN linear response, with a classical Monte Carlo", "program": "The DFT code and UppASD 6.0.2"}, "notes": ["The spins are turned slightly, with all the electrons free to relax, and the energy is mapped on E = −Σ J e·e over pairs of unit vectors, so a positive J favours parallel spins.", "The Curie–Weiss temperature is much rougher than an ordering temperature, and can have the wrong sign where couplings compete.", "A coupling's neighbours are the number of such pairs that an atom of its first site has, on average.", "The remaining notes are on the crystal's structure and ground state.", "r²SCAN puts the magnetic metals Cr, Fe and Co too low in energy beside many of their compounds, so one that has been made can seem unstable, most of all where that element is among its competing phases.", "r²SCAN can give a metal moments that are too large, or that the real one lacks, and can choose the wrong order."], "caution": "Some of these results are doubtful; see the notes after them.", "structure": {"cell": {"a": 10.887, "b": 3.409, "c": 5.61, "beta": 106.44}, "sites": [["Y", "2a", 0, 0, 0], ["Y", "2a", 0.2163, 0, 0.6375], ["Mo", "2a", 0.4531, 0, 0.4383], ["Cr", "2a", 0.7615, 0, 0.205], ["C", "2a", 0.3171, 0, 0.0879], ["C", "2a", 0.6101, 0, 0.3141], ["C", "2a", 0.8793, 0, 0.5555]], "relaxed_in": "r²SCAN", "starting_structure": "a calculated one from the Open Quantum Materials Database"}, "values": {"curie_temperature_K": 198, "mean_field_temperature_K": 289, "curie_weiss_temperature_K": 289, "model_keeps_the_order": true, "magnon_bandwidth_meV": 251, "spin_wave_stiffness_meV_Å2": 453, "exchange_stiffness_pJ_per_m": 1.7, "mean_spins_with_what_they_induce_μB": {"Cr": 0.92}, "chief_couplings": [{"pair": "Cr–Cr", "distance_Å": 3.41, "neighbours": 2, "J_meV": 20.2}, {"pair": "Cr–Cr", "distance_Å": 5.61, "neighbours": 2, "J_meV": 1.8}, {"pair": "Cr–Cr", "distance_Å": 5.7, "neighbours": 4, "J_meV": 4.0}, {"pair": "Cr–Cr", "distance_Å": 6.82, "neighbours": 2, "J_meV": 2.2}, {"pair": "Cr–Cr", "distance_Å": 6.84, "neighbours": 4, "J_meV": 2.6}, {"pair": "Cr–Cr", "distance_Å": 7.47, "neighbours": 4, "J_meV": 0.8}]}, "ground_state": {"method": "r²SCAN", "program": "dft", "energy_above_hull_meV_per_atom": 30, "magnetic_order": "ferromagnetic"}, "notes_on_the_results": {"notes": ["In this calculation it is a metal.", "All of one atom's couplings add up to: Cr +74.8 meV. The model fades them out between 12 and 24 Å, and each sum is of the faded ones, though the chief couplings are given whole.", "In the model this order is stable against every small turn, so no spiral, canting or other order lies lower.", "Moments this small change their size as they turn, which the model leaves out, so the temperatures may be wrong by a factor of two or more.", "The magnons are from linear spin-wave theory without anisotropy. Their stiffness is the geometric mean of three principal values that run from 150 to 1200 meV Å². The higher magnons would be broadened by the electrons' spin flips. The model holds these small moments at a fixed size, so its magnons may be far off.", "The response is on a k-mesh of 972 points, with a smearing of 0.1 eV.", "A metal's distant couplings converge slowly. In our test on 142 metals of up to 16 atoms, by the force theorem, a k-mesh 1.5 times as fine, with the couplings faded out by 36 Å, changed the mean-field temperature by a median 1%. It changed those stiffnesses and magnon speeds that we would give as values by a median 3%, and one in ten by over 14%, and it reversed the order's stability against small turns in 9 of the metals."]}, "run_times": {"this_property": ["r²SCAN single point (7 atoms, 144 k-points, spin-polarised, light settings): 13 s on 4 vCPUs (AMD EPYC).", "r²SCAN single point with exchange couplings (7 atoms, 972 k-points, spin-polarised): 6.2 min on 8 vCPUs (Intel Xeon).", "UppASD, classical Heisenberg Monte Carlo temperature scan with the model's ground state and spin waves (1 spin and 292 couplings per cell, supercells of some thousands of spins): 4.3 min on 2 vCPUs (Intel Xeon).", "Together these used 59 vCPU-minutes."]}}